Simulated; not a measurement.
{"formula": "MgZrCr", "space_group": "P4/nmm", "property": "magnetic ordering temperature, exchange couplings and magnons", "method": {"name": "r²SCAN linear response, with a classical Monte Carlo", "program": "The DFT code and UppASD 6.0.2"}, "notes": ["The spins are turned slightly, with all the electrons free to relax, and the energy is mapped on E = −Σ J e·e over pairs of unit vectors, so a positive J favours parallel spins.", "The Curie–Weiss temperature is much rougher than an ordering temperature, and can have the wrong sign where couplings compete.", "A coupling's neighbours are the number of such pairs that an atom of its first site has, on average.", "The remaining notes are on the crystal's structure and ground state.", "r²SCAN puts the magnetic metals Cr, Fe and Co too low in energy beside many of their compounds, so one that has been made can seem unstable, most of all where that element is among its competing phases.", "r²SCAN can give a metal moments that are too large, or that the real one lacks, and can choose the wrong order.", "r²SCAN's large moments on Cr made several metals' volumes over 5% too large in our tests."], "caution": "Some of these results are doubtful; see the notes after them.", "structure": {"origin_choice": 2, "cell": {"a": 3.035, "c": 12.827}, "sites": [["Mg", "2c", 0.25, 0.25, 0.096], ["Zr", "2c", 0.25, 0.25, 0.7039], ["Cr", "2c", 0.25, 0.25, 0.4471]], "relaxed_in": "r²SCAN", "starting_structure": "a calculated one from the Alexandria database"}, "values": {"neel_temperature_K": 1230, "mean_field_temperature_K": 3020, "curie_weiss_temperature_K": -2300, "model_keeps_the_order": true, "magnon_bandwidth_meV": 854, "fastest_magnon_speed_km_per_s": 160, "mean_spins_with_what_they_induce_μB": {"Cr": 2.05}, "chief_couplings": [{"pair": "Cr–Cr", "distance_Å": 2.54, "neighbours": 4, "spins": "opposed", "J_meV": -169.0}, {"pair": "Cr–Cr", "distance_Å": 3.04, "neighbours": 4, "spins": "parallel", "J_meV": 27.8}, {"pair": "Cr–Cr", "distance_Å": 4.29, "neighbours": 4, "spins": "parallel", "J_meV": 6.5}, {"pair": "Cr–Cr", "distance_Å": 4.99, "neighbours": 8, "spins": "opposed", "J_meV": -2.8}, {"pair": "Cr–Cr", "distance_Å": 6.07, "neighbours": 4, "spins": "parallel", "J_meV": -5.0}, {"pair": "Cr–Cr", "distance_Å": 6.79, "neighbours": 8, "spins": "parallel", "J_meV": -2.6}, {"pair": "Cr–Cr", "distance_Å": 13.84, "neighbours": 8, "spins": "parallel", "J_meV": -0.23}]}, "ground_state": {"method": "r²SCAN", "program": "dft", "energy_above_hull_meV_per_atom": 76, "magnetic_order": "antiferromagnetic"}, "notes_on_the_results": {"notes": ["The state that began with all its spins parallel has lost its moments, and lies 290 meV per spin above this order in r²SCAN, which is far less than parallel spins do in the model. So its spins don't follow the model, and none of these values can be relied on.", "In this calculation it is a metal. The moment on Zr (0.58 μB) counts as induced, and not as a spin. Induced moments are by Hirshfeld's partitioning.", "All of one atom's couplings add up to: Cr +782 meV. In such a sum each counts as positive where it favours this order. The model fades them out between 12 and 24 Å, and each sum is of the faded ones, though the chief couplings are given whole. In the model, parallel spins lie 688 meV per spin above this order, with the structure held.", "In the model this order is stable against every small turn, so no spiral, canting or other order lies lower.", "In one direction its order has next to no stiffness, since its layers or chains are hardly coupled or since couplings cancel, and a lone layer or chain of such spins never quite orders. So the Monte Carlo's figure is only an estimate: the temperature at which the order spreads across the finite sample that was simulated, or across one of its layers. Whether and where the real crystal orders would depend on its anisotropy and on quantum fluctuations, which are left out.", "The magnons are from linear spin-wave theory without anisotropy. The long waves' speed in the slowest direction couldn't be settled. The higher magnons would be broadened by the electrons' spin flips.", "The response is on a k-mesh of 450 points, with a smearing of 0.1 eV.", "A metal's distant couplings converge slowly. In our test on 142 metals of up to 16 atoms, by the force theorem, a k-mesh 1.5 times as fine, with the couplings faded out by 36 Å, changed the mean-field temperature by a median 1%. It changed those stiffnesses and magnon speeds that we would give as values by a median 3%, and one in ten by over 14%, and it reversed the order's stability against small turns in 9 of the metals."]}, "run_times": {"this_property": ["r²SCAN single point (12 atoms, 98 k-points, spin-polarised, light settings): 16 s on 4 vCPUs (Intel Xeon).", "r²SCAN single point with exchange couplings (12 atoms, 450 k-points, spin-polarised): 15 min on 8 vCPUs (Intel Xeon).", "UppASD, classical Heisenberg Monte Carlo temperature scan with the model's ground state and spin waves (4 spins and 1,860 couplings per cell, supercells of some thousands of spins): 19 min on 2 vCPUs (AMD EPYC).", "Together these used 2.6 vCPU-hours."]}}